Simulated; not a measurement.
{"formula": "Ca2IrPd3Si4", "space_group": "P-4m2", "property": "orbital make-up of the electronic states", "method": {"name": "r²SCAN, with Löwdin's projections of the states", "program": "our DFT code", "known_error": "In our tests on 61 crystals, our DFT code and VASP agreed within 0.05 eV on a centre and 1 point on a share nine times in ten, but another choice of orbitals often changes a share by 10 to 60% of itself, and typically moves a centre by 0.1 eV, or by 0.3 for an early metal's d and 0.7 for a metal's p."}, "notes": ["Our DFT code projects the states on free atoms' orbitals, made orthogonal by Löwdin's method, and our own script averages over energy, so counts and shares are approximate.", "A shell's centre is the mean energy of the middle 80% of its filled states, over all its element's atoms, and its marks are the means around their 10% and 90% points. Its count includes its share of the bonds, so a formally empty shell has one too.", "Energies are from the Fermi level, and states are counted down to −12 eV, or −17 for Si 3p. A shell may have gaps between its marks, so its centre is a mean and needn't be a level. Weight in a distant band can pull a mark far out, and the centre too.", "Densities of states are of both spins, and are converged to about 5%, except beside narrow peaks and in dips. Those at the Fermi level are averaged over about 0.1 eV, so beside a steep edge they take in its tail.", "The rest of the states lies in shells that aren't named, such as most elements' outer s, or in no orbital, as between the atoms. Most metals' empty p shells aren't projected on, so their neighbours' counts and shares take in part of that weight.", "The empty d shell of Ca is projected on for the shares, and not for the counts.", "The d shell of Ca is wide enough to take in part of the neighbours' states, so its weight at the Fermi level can be too high.", "These states are calculated without spin–orbit coupling, which would split Ir 5d."], "values": {"filled_shells": {"Ir 5d": {"electrons_per_atom": 8.2, "centre_eV": -3.51, "lower_mark_eV": -6.0, "upper_mark_eV": -1.7}, "Pd 4d": {"electrons_per_atom": 9.3, "centre_eV": -4.32, "lower_mark_eV": -6.1, "upper_mark_eV": -2.4}, "Si 3p": {"electrons_per_atom": 3.0, "centre_eV": -3.72, "lower_mark_eV": -6.8, "upper_mark_eV": -0.6}}, "states_at_the_fermi_level_per_eV_per_atom": 0.35, "mean_states_per_eV_per_atom_in_ranges_from_the_fermi_level": {"−1.5 to 0 eV": 0.4, "−0.3 to 0 eV": 0.38, "0 to 0.3 eV": 0.37, "0 to 1.5 eV": 0.39}, "shares_at_the_fermi_level_percent": {"Si 3p": 39, "Ca 3d": 18, "Pd 4d": 17, "Ir 5d": 13, "the rest": 13}, "states_at_the_fermi_level_per_eV_per_atom_of_its_element": {"Ca 3d": 0.31, "Ir 5d": 0.47, "Pd 4d": 0.2, "Si 3p": 0.35}}, "structure": {"cell": {"a": 4.078, "c": 10.294}, "sites": [["Ca", "2g", 0, 0.5, 0.2539], ["Ir", "1a", 0, 0, 0], ["Pd", "1b", 0.5, 0.5, 0], ["Pd", "2g", 0, 0.5, 0.6327], ["Si", "1c", 0.5, 0.5, 0.5], ["Si", "1d", 0, 0, 0.5], ["Si", "2g", 0, 0.5, 0.8715]], "relaxed_in": "r²SCAN", "starting_structure": "a calculated one from the Alexandria database"}, "ground_state": {"method": "r²SCAN", "program": "our DFT code", "energy_above_hull_meV_per_atom": 55, "magnetic_order": "none"}, "notes_on_the_results": {"notes": ["Within 1.5 eV of the Fermi level the density of states, per eV and atom and averaged over about 0.1 eV, is highest (0.49) at −0.70 eV. Within 1.5 eV of the Fermi level it is lowest (0.27) at the upper end of that range."]}, "run_times": {"this_property": ["Our DFT code, r²SCAN single point with density of states, 2 runs (10 atoms, 324 k-points, 1,792-point k-mesh for the density of states): 25 to 29 s each on 16 vCPUs (AMD EPYC).", "Of these, the runs added for the analysis of the shells (methods run: r²SCAN) used 7.7 vCPU-minutes.", "Of these, the runs added for the analysis of the Fermi level (methods run: r²SCAN) used 6.7 vCPU-minutes.", "A calculation may also rest on runs that weren't added for it."]}}